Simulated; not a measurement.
{"film": "amorphous Sn–Zn oxide (Sn:Zn = 1:2)", "atoms_in_a_cell": {"Sn": 22, "Zn": 44, "O": 88}, "method": "Plane-wave PAW calculations in our DFT code, on periodic amorphous cells of 52 to 72 metal atoms, which a learned potential quenched and r²SCAN relaxed. The other methods are single points there, and the nuclei are at rest. DD-PBE0 has 1/ε∞ of exact exchange, and HISS is a double range-separated hybrid. DD-RSH-CAM has Thomas and Fermi's range here, counting any filled outer d shells, which isn't fitted to ε(q) as the published method's is. In the gaps that share is 0.269 and that range 1.29 Å⁻¹, while for ε∞ DD-PBE0's share is 1.11 over r²SCAN's ε∞ of the cell. The structures are from the one k-point (¼, ¼, ¼), and the levels and masses from a 2×2×2 mesh that includes Γ. Permittivities are by perturbation theory, with the field on a shifted 2×2×2 mesh in r²SCAN, and at that one k-point in DD-PBE0, which lowered a hybrid's ε∞ by 1% in a cell of InGaZnO₄. The middle of the smooth cutoff is at 540 eV, or 510 in the hybrids and 570 in TASK, and the ageing's trials were at 330.", "film's_making": "The film is modelled by 6 cubic and periodic cells of 154 atoms, with no surface and no hydrogen of their own. They're fully oxidised (Sn at +4, Zn at +2), so no cation dopes them, and they have no carriers. A learned potential cooled each from a melt, at 30 K/ps from 1,900 to 700 K, at no pressure. Its cations began mixed at random, and cells so small can't show whether they would separate. 1 more of this film's cells was dropped for beginning to crystallise. r²SCAN relaxed the cells to zero pressure, though a cube keeps a shear stress, mostly of 1 to 2 GPa, and aged them: it put a vacancy (neutral, and +2) or a proton at each O, or a hydride beside each metal atom, relaxed, undid that and relaxed again, and kept forms that were over 0.04 eV lower with no O–O or metal–metal bond. A wider search can still find lower ones. A sputtered or ALD film isn't made so, and its structure may differ.", "definitions": "The gap is from the highest filled level to the lowest empty one. The former is a localised tail state, so it isn't a Tauc gap. An edge's zero is the electrostatic potential within 0.5 Å of the O nuclei, less the free atom's, as a mean. It depends on the PAW datasets, so only changes between films in one method mean anything. Those aren't band offsets, since the zero moves with O's neighbours, as a core level does. The mass is the mean of three at the conduction band's minimum, with no carriers. The ions' part is harmonic and at fixed strain, and one soft mode can raise it greatly, so a film's is its cells' median. A metal atom is bonded to each O within 2.6 Å for Sn and 2.5 Å for Zn. The number of atoms that a state is spread over is the inverse of the sum of their shares' squares. Bragg strength is the mean of the three largest |⟨exp(ik·r)⟩|², and crystal-like atoms are counted by Steinhardt's q₆, each for the more ordered of the cations and the anions. A cell that passed 0.35 or 25% was dropped.", "known_errors": "The following tests are of the same methods in amorphous In–Ga–Zn oxides, and not in this film. In one cell of InGaZnO₄, Γ alone gave gaps within 0.05 eV (1.1%) of this mesh's in r²SCAN, TASK, HSE06, PBE0, DD-RSH-CAM and G₀W₀, and finer meshes raised r²SCAN's ε∞ by 0.4%. G₀W₀'s gap there, at Γ, was 21% wider from HSE06 than from r²SCAN. Before any ageing, eight cells of InGaZnO₄ that were three times as large had mean gaps at Γ 11 ± 4% narrower in r²SCAN and 7 ± 2% in HSE06 than eight of 168 atoms (with standard errors). So the gap isn't converged in size, probably since a larger cell holds a deeper tail state. In r²SCAN those cells were 1.3 ± 0.8% denser, and their mean bonds 0.1 to 0.2% longer. For ten cells drawn at random across the films, r²SCAN in VASP (at 600 eV, with its own PAW datasets) gave gaps at Γ 1.2 to 2.7% narrower than our DFT code's, and pressures of 0.8 to 1.1 GPa, which our DFT code's stiffnesses turn into 0.8 to 1.2% more volume. With harder datasets, at 750 eV and Γ alone, one of them had −0.6 GPa.", "lab_check": "Measured amorphous oxides with Sn, Si or Mg were compared with the nearest of our films, or with a mean of two. Films with W, Al, Hf or any other added cation weren't checked, nor were any masses, edges or permittivities. Four densities, of In–Si and In–Sn oxides, were 7.2% off in r²SCAN (root mean square), and their changes by 60% of the measured ones, which misses our bars of 5 and 50%. In–Si's three were 5 to 9% too high and In–Sn's 4% too low, but they were measured in different ways. With no bar set, ours were 16 and 21% denser than an ALD Sn–Zn oxide and SnO₂ from solution. The peaks of nine In–O, Sn–O and Zn–O bond lengths were 0.8% off (root mean square), within our bar of 2%. Against six measured gaps of oxides with Sn or Mg, HSE06's were 17 to 45% too narrow (31% on average), which misses our bar of 15%, r²SCAN's 63% and TASK's 36%, while DD-RSH-CAM's were on average 18% too wide. HISS's and DD-PBE0's were 12 and 15% off, either way (root mean squares). No method gave the changes from film to film better than guessing none, though the papers' ways of reading a gap differ by about as much as their films do. A measured gap is an extrapolated onset, which leaves out the tail states that set these.", "cell": 2, "structure_in_r²SCAN": {"cube's_side_Å": 12.3919, "positions_Å": ["Sn 9.895 9.449 7.010", "Sn 4.127 9.329 9.480", "Sn 8.255 1.841 4.156", "Sn 10.832 9.059 1.566", "Sn 7.501 7.332 8.739", "Sn 5.287 3.235 3.359", "Sn 7.656 1.075 9.954", "Sn 0.251 9.360 5.124", "Sn 2.754 7.780 6.421", "Sn 10.133 7.475 4.324", "Sn 0.848 9.904 11.688", "Sn 8.439 10.510 0.162", "Sn 4.370 5.710 10.737", "Sn 5.154 9.665 3.733", "Sn 0.403 3.025 12.239", "Sn 3.042 3.041 9.306", "Sn 1.627 6.676 0.499", "Sn 10.994 5.821 1.482", "Sn 1.153 5.773 9.463", "Sn 6.103 2.571 6.848", "Sn 7.995 5.745 11.943", "Sn 1.442 12.290 10.032", "Zn 8.024 1.137 0.627", "Zn 9.806 10.879 4.191", "Zn 11.351 1.111 4.928", "Zn 0.451 11.553 2.435", "Zn 5.431 5.499 1.379", "Zn 0.387 3.493 6.145", "Zn 5.024 6.060 7.484", "Zn 2.664 0.640 0.657", "Zn 3.968 9.141 0.201", "Zn 12.317 2.654 9.001", "Zn 7.415 10.509 9.020", "Zn 5.170 2.463 12.052", "Zn 5.593 0.131 2.020", "Zn 10.884 0.551 11.163", "Zn 3.251 4.251 5.138", "Zn 1.085 5.963 3.796", "Zn 4.861 6.798 4.338", "Zn 7.549 7.907 2.060", "Zn 7.107 8.643 5.576", "Zn 2.640 11.075 7.136", "Zn 2.413 8.687 2.767", "Zn 7.373 11.723 6.050", "Zn 7.186 4.381 9.066", "Zn 9.851 3.259 10.520", "Zn 10.442 10.053 10.204", "Zn 9.518 2.101 7.503", "Zn 5.494 11.897 11.612", "Zn 2.643 11.777 3.943", "Zn 10.143 12.334 1.973", "Zn 11.659 11.840 7.492", "Zn 1.439 2.191 3.168", "Zn 6.321 8.379 11.302", "Zn 0.581 8.976 8.721", "Zn 10.890 7.213 10.910", "Zn 8.184 5.027 2.985", "Zn 3.192 3.837 1.259", "Zn 7.760 5.532 6.249", "Zn 10.483 4.460 4.668", "Zn 4.675 0.378 8.504", "Zn 4.911 0.412 5.018", "Zn 1.830 1.258 6.606", "Zn 0.072 6.369 6.401", "Zn 10.569 2.656 2.079", "Zn 10.384 5.198 8.175", "O 6.280 4.532 6.951", "O 11.333 4.811 6.425", "O 6.774 7.250 6.803", "O 1.138 3.868 10.274", "O 3.810 8.505 4.743", "O 2.061 8.740 0.459", "O 12.031 7.480 0.978", "O 5.234 3.443 1.347", "O 5.098 5.301 3.264", "O 2.059 6.814 2.447", "O 11.563 5.995 9.473", "O 11.295 10.107 8.326", "O 3.119 5.176 9.060", "O 9.195 8.356 8.493", "O 5.888 5.932 9.237", "O 3.357 5.549 0.258", "O 10.559 3.327 8.695", "O 6.938 11.803 0.712", "O 6.221 12.156 9.685", "O 8.912 1.544 2.228", "O 12.237 10.395 1.039", "O 4.133 10.930 8.269", "O 5.932 0.541 6.652", "O 7.943 7.311 10.718", "O 11.169 7.913 6.090", "O 1.458 4.830 5.271", "O 9.570 7.519 2.339", "O 9.948 9.191 12.160", "O 4.694 2.893 5.285", "O 4.590 0.717 0.443", "O 11.307 12.182 3.452", "O 8.940 5.856 4.742", "O 11.396 8.932 3.563", "O 3.108 3.301 3.159", "O 4.379 7.763 10.931", "O 0.343 4.993 0.657", "O 9.572 1.201 9.786", "O 4.733 10.217 11.233", "O 7.474 6.007 1.512", "O 5.956 5.768 11.958", "O 7.101 9.016 0.559", "O 0.035 2.423 1.818", "O 7.267 2.472 8.607", "O 2.287 2.518 0.173", "O 4.425 3.619 10.695", "O 6.208 10.309 5.285", "O 11.201 10.650 5.762", "O 6.437 8.045 3.692", "O 12.036 11.331 10.647", "O 7.272 3.595 3.780", "O 8.590 10.831 10.529", "O 9.372 10.412 2.161", "O 1.207 7.077 7.857", "O 8.216 4.212 10.742", "O 1.204 7.537 5.091", "O 10.826 2.754 12.069", "O 4.549 11.555 3.419", "O 9.995 6.043 12.131", "O 8.067 2.338 6.134", "O 1.511 2.817 7.798", "O 2.019 9.895 9.827", "O 4.427 2.310 8.011", "O 1.558 9.527 6.731", "O 6.110 1.304 3.523", "O 11.018 1.089 6.852", "O 8.994 9.017 5.131", "O 3.042 0.009 5.722", "O 8.559 12.306 4.631", "O 1.483 10.178 3.720", "O 12.027 8.687 10.531", "O 0.224 1.472 10.568", "O 1.939 0.372 2.465", "O 8.524 5.608 8.117", "O 1.167 12.225 7.996", "O 6.287 8.960 9.290", "O 1.699 6.881 10.933", "O 10.207 2.623 4.256", "O 9.790 4.411 2.080", "O 6.994 1.844 11.629", "O 11.470 5.955 3.597", "O 9.627 12.322 0.140", "O 8.426 10.820 7.387", "O 3.851 6.086 5.941", "O 3.069 1.062 9.832", "O 0.781 1.921 5.045", "O 1.979 11.634 11.883", "O 4.220 9.069 2.078", "O 3.932 7.981 7.987"], "greatest_shear_stress_from_being_held_cubic_GPa": 2.9}, "network_in_r²SCAN": {"percent_of_atoms_by_their_number_of_bonds": {"Sn": {"4": 5, "5": 14, "6": 82}, "Zn": {"3": 2, "4": 70, "5": 27}, "O": {"2": 2, "3": 39, "4": 59}}, "bonds'_quartiles_Å": {"Sn–O": [2.03, 2.064, 2.128], "Zn–O": [1.936, 1.989, 2.074]}, "percent_of_linked_polyhedra_that_share": {"a corner": 80, "an edge": 19, "a face": 1}, "radius_of_a_cell's_widest_void_to_the_nuclei_Å": 2.4, "Bragg_strength": 0.21, "percent_of_crystal-like_atoms": 12, "mean_Bader_charges_e": {"Sn": 2.53, "Zn": 1.32, "O": -1.29}}, "edge_states_in_HSE06": {"highest_filled": {"atoms_that_it_is_spread_over": 23, "percent_on": {"Sn": 1, "Zn": 14, "O": 85}}, "lowest_empty": {"atoms_that_it_is_spread_over": 142, "percent_on": {"Sn": 21, "Zn": 29, "O": 51}}}, "warnings_on_these_values": ["permittivities: soft_polar_mode", "DD-PBE0's ε∞: coarse_field_mesh"], "values": {"gap, in eV": {"r²SCAN": 1.32, "TASK": 2.2, "HSE06": 2.46, "HISS": 3.39, "DD-PBE0": 3.35, "DD-RSH-CAM": 4.19}, "valence edge against a reference at the O atoms, in eV": {"r²SCAN": -10.1, "TASK": -10.59, "HSE06": -10.96, "HISS": -11.98, "DD-PBE0": -11.51, "DD-RSH-CAM": -12.37}, "conduction edge against a reference at the O atoms, in eV": {"r²SCAN": -8.78, "TASK": -8.39, "HSE06": -8.49, "HISS": -8.59, "DD-PBE0": -8.16, "DD-RSH-CAM": -8.17}, "electron's effective mass, in m₀": {"r²SCAN": 0.228, "TASK": 0.282, "HSE06": 0.255}, "optical permittivity ε∞": {"r²SCAN": 4.24, "DD-PBE0": 3.75}, "ions' part of the static permittivity": {"r²SCAN": 13.0}, "density, in g/cm³": {"r²SCAN": 6.02}, "mean Sn–O bond, in Å": {"r²SCAN": 2.082}, "mean Zn–O bond, in Å": {"r²SCAN": 2.022}, "mean number of bonds of Sn": {"r²SCAN": 5.77}, "mean number of bonds of Zn": {"r²SCAN": 4.25}, "mean number of bonds of O": {"r²SCAN": 3.57}}, "ageing_in_r²SCAN": {"trials": 330, "distinct_lower_forms_found,_summed_over_their_rounds": 0, "lower_forms_taken": 0, "each_cell's_fall_in_energy_eV": [0.0], "like_trials_afterwards_at_random_sites": 24, "falls_of_over_0.04_eV_in_those": []}, "note_on_the_runs": "A run of the ageing, or of its test, holds up to about 50 relaxations, of which only the longest gives the steps and atoms below. A figure in a warning there is one run's.", "run_times": ["anneals by molecular dynamics, and relaxations with a learned potential, and not DFT, 3 runs (154 atoms): 71 to 653 s each on one shared H100.", "r²SCAN relaxation of the atoms and the volume, in our DFT code (154 atoms): 49 s on 16 vCPUs (AMD EPYC).", "rough r²SCAN relaxations that age the cell, in our DFT code, 110 runs (153 to 155 atoms): 231 to 1,815 s each on 8 vCPUs (AMD EPYC, Intel Xeon).", "permittivities by perturbation theory, in r²SCAN and then DD-PBE0, in our DFT code (154 atoms): 73 s on one H100.", "single points in r²SCAN, TASK, HSE06, HISS, DD-PBE0, DD-RSH-CAM, with the search for lower states, in our DFT code (154 atoms): 185 s on one H100.", "effective masses by perturbation theory, in r²SCAN, TASK and HSE06, in our DFT code (154 atoms): 21 s on one H100.", "r²SCAN relaxations that test the cell's ageing, in our DFT code (155 atoms): 1,454 s on 16 vCPUs (AMD EPYC)."]}